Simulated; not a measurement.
{"formula": "SrCuSb2", "space_group": "P4/nmm", "property": "plasma frequency and Fermi velocity", "method": {"name": "r²SCAN+rVV10", "program": "The DFT code and BoltzTraP2 26.3.1", "known_error": "In our tests on 28 metals, its plasma frequencies missed the measured ones by 13% in the median and were mostly too high, most of all in the magnets Fe and FeSn, at 1.7 and 2.6 times the measured."}, "caution": "Some of these results are doubtful; see the notes after them.", "values": {"plasma_frequency_eV": null, "rms_fermi_velocity_1e5_m_per_s": null, "resistivity_times_mean_free_path_1e-16_ohm_m2": null}, "structure": {"origin_choice": 2, "cell": {"a": 4.4, "c": 10.706}, "sites": [["Sr", "2c", 0.25, 0.25, 0.2466], ["Cu", "2a", 0.75, 0.25, 0], ["Sb", "2b", 0.75, 0.25, 0.5], ["Sb", "2c", 0.25, 0.25, 0.8693]], "relaxed_in": "r²SCAN+rVV10", "starting_structure": "a calculated one from the Alexandria database"}, "ground_state": {"method": "r²SCAN+rVV10", "program": "dft", "energy_above_hull_meV_per_atom": 26, "magnetic_order": "none"}, "notes_on_the_results": {"notes": ["The sums over the Fermi surface are at 300 K, without spin–orbit coupling. The plasma frequency is Drude's, unscreened. All electrons are taken to have one mean free path λ, which isn't calculated. Correlations that make electrons heavier are left out. The figures below failed a check, so they are only a guide, and aren't given as values.", "The plasma frequency is 5.83 eV in the ab plane and 1.84 along c, with a root mean square of 4.88. The root-mean-square velocity is 7.29 × 10⁵ m/s. On their own k-mesh, these sums have 0.44 states per eV and atom at the Fermi level.", "The resistivity times λ is 12.4 × 10⁻¹⁶ Ω m² in the ab plane and 78.5 along c, with a harmonic mean of 17.2.", "These figures aren't quite converged: between the two densest k-meshes that were used, the lowest, the middle and the highest plasma frequency differ by 0.00, 0.30 and 0.30 eV, and their root mean square by 5%.", "These figures fail our check of the slopes at some points, where the interpolated ones are about 7% too shallow."]}, "run_times": {"this_property": ["r²SCAN+rVV10 single point with band energies (8 atoms, 256 k-points, bands at 50 k-points): 18 s on 4 vCPUs (AMD EPYC).", "r²SCAN+rVV10 single point with band energies, 20 runs (8 atoms, 256 k-points): from 7 s (bands at 105 k-points) to 35 s (bands at 1,560 k-points) on 16 vCPUs (AMD EPYC), summing to 7.2 min.", "BoltzTraP2, band interpolation and Boltzmann transport, 5 runs (8 atoms): from 3 s (6 bands, 50 irreducible k-points) to 19 s (6 bands, 1,560 irreducible k-points) on 4 vCPUs (Intel Xeon), summing to 39 s.", "BoltzTraP2, band interpolation and Boltzmann transport, 2 runs (8 atoms, 6 bands): 76 s (4,158 irreducible k-points) and 9.7 min (11,625 irreducible k-points) on 32 vCPUs (Intel Xeon).", "Together these used 7.8 vCPU-hours."]}}